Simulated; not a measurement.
{"material": "amorphous SiO₂/largely crystalline HfO₂ with an oxide layer of 75% Gd and 25% Li", "family": "dipole layers between amorphous silica and largely crystalline hafnia", "design": {"dopant": "Gd", "codopant": "Li", "share": 25}, "added_cations_1e14_per_cm2": {"Gd": 5.44, "Li": 1.81}, "method": "Learned potentials made this structure. NEP89 quenched the two films, and PET-MAD relaxed them, and then, with every mass set to 25 u, melted the middle of the stack at 5000 K, held it at 3200 K for 4.5 ps, cooled it to 1400 K in 9 ps and then to 100 K, and relaxed it. r²SCAN in VASP at 420 eV (PAW, Γ point, dipole correction) then relaxed it for up to 12 steps, towards 0.12 eV/Å. Atoms tagged 0 stayed where the potentials put them, and those tagged 2 moved as one body. A threshold shift is the vacuum step of a blank, which is the same stack with a layer of HfO₂, less this stack's. The learned potential is poor for open 4f shells, so it melted Y in place of Gd, and only the DFT relaxation tells the two apart. There Gd is trivalent, with its 4f electrons held in the core, so their levels are left out of the gap. Our DFT code has no PAW file of Eu, Gd or Yb with 4f in the core, so VASP calculated these cells. The undoped ones are our DFT code's.", "check_against_measurements": "This method missed its check: for six elements, differences between mean shifts were 0.32 V off, where 0.25 was allowed and predicting no change gives 0.44. That supports a large change's direction, and not its size. The other quantities are unchecked. Measured with Gd alone, in other stacks: about −0.35 V from a cap of unknown dose, though +0.11 V without the gate's silicon overlayer (Caraveo-Frescas et al., Applied Physics Letters, 2012). No measured shift was compared for Li.", "limits": "There is no silicon channel, gate metal or fixed charge, and the layer was put at the interface by hand. The potentials have no explicit long-range electrostatics. PET-MAD's energies favour large dipoles more than r²SCAN's do, so it probably exaggerates differences between layers. The slab's free faces can set its gap. The melt's height is fixed by an assumed volume for each oxide, which the added thickness mostly repeats.", "note": "This is one small glass. Its step scatters from glass to glass by 0.6 to 1.2 V, depending on the layer, so only the mean of many is a prediction. A state's shares are of its weight inside VASP's PAW spheres, and another division would give other shares.", "zero_of_the_shifts": "The blank only adds HfO₂ to HfO₂, which should shift nothing, yet its vacuum step lies 0.26 ± 0.05 V from that of the stack with no layer, for an unknown cause. So the zero of these shifts is unsure by about that much, and those from the blank were mostly more negative than the measured ones.", "threshold_shift_of_all_cells_V": {"mean": -0.629, "standard_error": 0.085, "cells": 126, "mean_from_the_stack_with_no_layer": -0.366}, "r2SCAN": {"vacuum_step_hafnia_less_silica_eV": -0.119, "slab_gap_eV": 4.234, "highest_filled_state_shares": {"O": 0.94, "Si": 0.0, "Hf": 0.05, "Gd": 0.0, "Li": 0.0}, "lowest_empty_state_shares": {"O": 0.51, "Si": 0.32, "Hf": 0.02, "Gd": 0.15, "Li": 0.0}, "threshold_shift_V": -0.677, "largest_force_left_eV_per_angstrom": 0.131, "dopants": {"Gd": {"effective_coordination_number": 4.86, "oxygen_bond_angstrom": 2.259, "share_of_its_oxygens_on_Si": 0.44, "share_of_its_oxygens_on_Hf": 0.64}, "Li": {"effective_coordination_number": 2.85, "oxygen_bond_angstrom": 1.983, "share_of_its_oxygens_on_Si": 0.5, "share_of_its_oxygens_on_Hf": 0.67}}, "Si_O_Si_bridges": 42, "oxygens_on_one_Si": 12, "O_O_bonds": 0}, "structure_from_the_learned_potentials": {"cell_angstrom": [10.5, 10.5, 29.0], "elements": "O Si O O Si O O O Si O O O Si Si O O Si O O Si Si Si O O O O O O O Si Si O O Si O Si Si O Si O O O O O O O Si O O Si O Si O Si O Si O O O Si O O O Si O O Si Si O O O O O O Hf O O Hf O Hf O Hf O O Hf O O O O O O Hf O O Hf Hf O O Hf O Hf O O O O O O Hf Hf Hf O Hf O Hf Hf O Hf O O O O Hf O O O Hf Hf O O Hf O O O Hf O O Hf O O O Hf O O O Gd O O O O O O Gd Gd O Li O O Gd Gd O Gd Li", "tags": "111010011110011110000000011011011100110100001000111110100110100100001011222122221211212122112121111122112111112221121122112212211222121112221221111111111111111111", "positions_angstrom": [[6.97, 9.492, 16.053], [9.019, 2.452, 14.465], [5.946, 6.067, 9.252], [5.727, 4.44, 7.407], [2.077, 8.46, 11.603], [9.86, 3.636, 6.007], [4.069, 10.345, 7.745], [7.566, 7.698, 10.322], [1.324, 3.126, 13.315], [6.855, 3.722, 9.728], [6.148, 8.757, 12.192], [3.89, 1.062, 5.403], [5.192, 7.603, 6.191], [4.843, 8.836, 13.259], [0.709, 5.686, 10.424], [3.197, 5.818, 9.253], [1.678, 6.448, 9.386], [2.062, 2.992, 5.756], [9.553, 6.292, 6.165], [6.739, 4.906, 8.564], [4.602, 10.347, 6.2], [10.162, 10.208, 6.633], [0.714, 2.523, 7.943], [4.682, 3.587, 5.319], [3.867, 2.398, 7.662], [10.264, 2.636, 13.383], [9.468, 2.718, 15.966], [0.279, 1.008, 5.835], [8.721, 2.028, 9.086], [8.53, 8.698, 9.49], [3.622, 2.554, 6.042], [2.025, 7.934, 10.03], [2.198, 2.099, 12.254], [6.212, 7.447, 11.123], [6.201, 0.14, 6.368], [4.479, 6.776, 9.035], [4.184, 6.861, 15.367], [0.596, 1.571, 10.346], [4.22, 1.172, 8.687], [3.241, 1.095, 9.985], [7.399, 4.626, 5.431], [4.439, 8.884, 5.493], [8.222, 4.952, 7.878], [5.248, 6.187, 5.396], [5.826, 1.392, 9.11], [1.017, 6.368, 7.872], [5.783, 4.693, 5.814], [9.318, 7.638, 8.5], [5.171, 7.553, 14.221], [0.478, 5.874, 12.06], [1.666, 10.038, 11.541], [1.966, 1.049, 11.038], [1.123, 7.382, 12.374], [8.778, 4.847, 6.331], [3.48, 8.552, 12.434], [7.301, 9.563, 6.87], [8.658, 9.953, 6.092], [2.208, 3.008, 14.612], [4.219, 5.231, 15.363], [10.303, 7.266, 7.256], [4.804, 7.75, 10.304], [10.142, 0.188, 8.187], [4.367, 7.405, 7.561], [7.207, 2.054, 9.718], [7.586, 9.566, 8.473], [0.325, 8.695, 6.602], [10.347, 1.604, 8.954], [0.586, 2.57, 6.328], [9.448, 5.805, 12.538], [6.732, 8.081, 6.468], [9.138, 9.641, 10.628], [6.482, 6.135, 12.053], [8.798, 9.448, 21.667], [5.298, 6.725, 21.866], [1.799, 8.199, 23.252], [10.386, 2.98, 19.196], [3.54, 1.803, 23.676], [0.045, 0.363, 22.146], [5.291, 4.196, 21.669], [0.045, 5.612, 22.153], [0.162, 5.412, 19.978], [5.3, 8.198, 23.256], [7.121, 8.337, 18.935], [8.885, 5.517, 18.013], [7.046, 0.361, 22.153], [3.494, 0.229, 16.269], [7.044, 1.801, 23.681], [7.18, 3.007, 19.149], [0.048, 9.494, 23.619], [1.796, 6.724, 21.864], [1.768, 5.322, 17.868], [8.757, 4.17, 19.542], [1.795, 1.475, 21.86], [8.987, 10.442, 17.72], [8.792, 2.948, 23.257], [1.537, 9.287, 19.62], [3.435, 10.469, 19.945], [10.253, 8.121, 19.462], [5.505, 0.292, 15.942], [1.924, 7.869, 18.104], [1.792, 2.947, 23.253], [7.051, 9.494, 23.629], [7.025, 5.699, 15.58], [7.84, 3.566, 14.028], [3.548, 7.055, 23.676], [8.628, 8.67, 13.902], [3.798, 2.744, 19.451], [5.482, 3.908, 19.594], [8.976, 9.517, 15.785], [3.556, 6.49, 18.341], [0.045, 1.8, 23.677], [3.546, 5.612, 22.151], [8.797, 6.725, 21.865], [3.359, 1.142, 18.198], [1.767, 3.922, 19.385], [8.795, 1.478, 21.864], [0.088, 6.64, 18.148], [3.416, 5.299, 20.002], [3.55, 9.497, 23.627], [0.049, 7.052, 23.68], [8.411, 0.937, 14.223], [8.712, 9.584, 19.471], [5.303, 9.445, 21.671], [5.296, 1.474, 21.867], [7.015, 5.424, 20.034], [8.799, 8.198, 23.254], [7.045, 5.61, 22.154], [2.03, 2.648, 17.695], [5.701, 2.266, 15.963], [3.545, 0.361, 22.15], [7.036, 4.243, 23.63], [1.802, 9.446, 21.666], [1.65, 0.012, 18.057], [5.292, 2.949, 23.255], [7.089, 0.131, 20.12], [0.027, 0.087, 20.071], [5.48, 9.454, 19.538], [8.787, 4.197, 21.672], [7.05, 7.051, 23.681], [1.793, 4.196, 21.67], [5.869, 4.044, 15.152], [0.038, 4.243, 23.626], [3.541, 4.246, 23.627], [5.259, 0.272, 18.041], [7.935, 6.667, 13.823], [4.762, 7.343, 16.839], [0.23, 10.464, 15.639], [4.996, 10.26, 13.971], [5.267, 3.567, 13.332], [9.859, 7.837, 16.603], [7.297, 1.724, 11.301], [6.904, 3.853, 12.099], [6.879, 6.499, 17.698], [5.177, 5.089, 18.022], [3.742, 2.358, 13.641], [1.332, 4.65, 12.708], [2.723, 7.484, 15.207], [1.88, 9.217, 16.169], [8.062, 10.23, 12.424], [4.233, 7.894, 19.485], [0.022, 1.565, 17.402], [2.405, 3.941, 16.152]]}, "structure_after_r2SCAN": {"cell_angstrom": [10.5, 10.5, 29.0], "elements": "O Si O O Si O O O Si O O O Si Si O O Si O O Si Si Si O O O O O O O Si Si O O Si O Si Si O Si O O O O O O O Si O O Si O Si O Si O Si O O O Si O O O Si O O Si Si O O O O O O Hf O O Hf O Hf O Hf O O Hf O O O O O O Hf O O Hf Hf O O Hf O Hf O O O O O O Hf Hf Hf O Hf O Hf Hf O Hf O O O O Hf O O O Hf Hf O O Hf O O O Hf O O Hf O O O Hf O O O Gd O O O O O O Gd Gd O Li O O Gd Gd O Gd Li", "tags": "111010011110011110000000011011011100110100001000111110100110100100001011222122221211212122112121111122112111112221121122112212211222121112221221111111111111111111", "positions_angstrom": [[6.987, 9.573, 16.027], [8.969, 2.585, 14.478], [5.937, 6.062, 9.242], [5.727, 4.44, 7.407], [2.102, 8.524, 11.568], [9.86, 3.636, 6.007], [4.069, 10.345, 7.745], [7.568, 7.676, 10.283], [1.246, 3.21, 13.304], [6.843, 3.723, 9.704], [6.196, 8.805, 12.151], [3.89, 1.062, 5.403], [5.192, 7.603, 6.191], [4.877, 8.91, 13.202], [0.674, 5.77, 10.419], [3.187, 5.839, 9.278], [1.672, 6.489, 9.387], [2.062, 2.992, 5.756], [9.553, 6.292, 6.165], [6.739, 4.906, 8.564], [4.602, 10.347, 6.2], [10.162, 10.208, 6.633], [0.714, 2.523, 7.943], [4.682, 3.587, 5.319], [3.867, 2.398, 7.662], [10.182, 2.711, 13.342], [9.471, 2.928, 15.944], [0.279, 1.008, 5.835], [8.72, 2.031, 9.085], [8.534, 8.699, 9.49], [3.622, 2.554, 6.042], [2.028, 7.992, 9.993], [2.148, 2.178, 12.262], [6.214, 7.488, 11.094], [6.201, 0.14, 6.368], [4.479, 6.776, 9.035], [4.141, 6.963, 15.276], [0.591, 1.59, 10.343], [4.22, 1.172, 8.687], [3.244, 1.144, 9.992], [7.399, 4.626, 5.431], [4.439, 8.884, 5.493], [8.222, 4.952, 7.878], [5.248, 6.187, 5.396], [5.824, 1.395, 9.1], [1.017, 6.368, 7.872], [5.783, 4.693, 5.814], [9.318, 7.638, 8.5], [5.177, 7.601, 14.136], [0.452, 5.972, 12.054], [1.68, 10.1, 11.546], [1.969, 1.114, 11.053], [1.16, 7.452, 12.348], [8.778, 4.847, 6.331], [3.534, 8.636, 12.345], [7.301, 9.563, 6.87], [8.658, 9.953, 6.092], [2.095, 3.113, 14.627], [4.17, 5.334, 15.323], [10.303, 7.266, 7.256], [4.82, 7.792, 10.261], [10.142, 0.188, 8.187], [4.367, 7.405, 7.561], [7.202, 2.068, 9.713], [7.586, 9.566, 8.473], [0.325, 8.695, 6.602], [10.347, 1.604, 8.954], [0.586, 2.57, 6.328], [9.427, 5.958, 12.537], [6.732, 8.081, 6.468], [9.144, 9.644, 10.62], [6.43, 6.177, 12.023], [8.826, 9.647, 21.584], [5.326, 6.924, 21.784], [1.827, 8.398, 23.169], [10.415, 3.23, 19.146], [3.568, 2.003, 23.593], [0.073, 0.562, 22.063], [5.32, 4.395, 21.587], [0.073, 5.811, 22.07], [0.204, 5.644, 19.917], [5.329, 8.398, 23.174], [7.184, 8.574, 18.904], [8.924, 5.758, 17.978], [7.074, 0.56, 22.07], [3.546, 0.441, 16.167], [7.072, 2.0, 23.598], [7.23, 3.246, 19.038], [0.076, 9.694, 23.536], [1.824, 6.924, 21.782], [1.786, 5.52, 17.8], [8.779, 4.401, 19.476], [1.823, 1.674, 21.777], [9.017, 10.6, 17.651], [8.82, 3.147, 23.174], [1.544, 9.526, 19.547], [3.475, 10.649, 19.865], [10.284, 8.361, 19.383], [5.558, 0.418, 15.898], [1.983, 8.066, 18.107], [1.821, 3.146, 23.171], [7.08, 9.694, 23.547], [6.994, 5.808, 15.567], [7.779, 3.682, 14.047], [3.576, 7.254, 23.593], [8.674, 8.802, 13.899], [3.902, 2.905, 19.374], [5.526, 4.102, 19.523], [9.003, 9.659, 15.776], [3.586, 6.671, 18.271], [0.073, 1.999, 23.594], [3.574, 5.811, 22.068], [8.825, 6.924, 21.782], [3.423, 1.338, 18.124], [1.79, 4.138, 19.328], [8.823, 1.677, 21.781], [0.129, 6.848, 18.112], [3.436, 5.485, 19.928], [3.578, 9.696, 23.545], [0.078, 7.252, 23.598], [8.326, 1.073, 14.304], [8.734, 9.798, 19.425], [5.332, 9.645, 21.588], [5.324, 1.673, 21.784], [7.039, 5.632, 19.964], [8.827, 8.398, 23.171], [7.074, 5.81, 22.072], [2.079, 2.852, 17.686], [5.704, 2.398, 16.009], [3.574, 0.56, 22.067], [7.064, 4.442, 23.548], [1.83, 9.645, 21.584], [1.716, 0.215, 17.973], [5.32, 3.148, 23.173], [7.118, 0.358, 20.047], [0.056, 0.329, 19.982], [5.529, 9.654, 19.492], [8.815, 4.397, 21.59], [7.078, 7.25, 23.599], [1.821, 4.395, 21.588], [5.843, 4.165, 15.194], [0.066, 4.442, 23.544], [3.569, 4.445, 23.545], [5.279, 0.39, 17.95], [7.867, 6.813, 13.817], [4.712, 7.497, 16.724], [0.231, 10.623, 15.544], [5.052, 10.321, 13.929], [5.206, 3.619, 13.401], [9.91, 8.009, 16.555], [7.267, 1.766, 11.298], [6.818, 3.906, 12.114], [6.883, 6.727, 17.68], [5.188, 5.255, 17.941], [3.662, 2.481, 13.747], [1.276, 4.724, 12.684], [2.703, 7.622, 15.069], [1.922, 9.404, 16.082], [8.087, 10.341, 12.444], [4.43, 8.018, 19.35], [0.046, 1.757, 17.383], [2.358, 4.166, 16.124]]}, "run_times": ["melt and quench of 2 cells with the learned potential PET-MAD, 64 runs (162 atoms): 2,185 to 7,418 s each on 4 vCPUs (AMD EPYC, Intel Xeon).", "r²SCAN relaxation in VASP, 126 runs (162 atoms): 1,263 to 5,955 s each on 16 vCPUs (AMD EPYC, Intel Xeon).", "HSE06 single point in VASP, 4 runs (162 atoms): 1,555 to 2,656 s each on 16 vCPUs (AMD EPYC)."]}